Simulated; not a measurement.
{"formula": "AgBiCr2O8", "space_group": "I-4", "property": "surface energy and band edges", "of": {"face": "(1 1 4)", "terminations": ["half a plane of O, with AgCr at 1.54 Å, O at 1.64 Å, O at 1.73 Å, half a plane of O at 2.00 Å and 2 O at 2.25 Å beneath it as cut", "half a plane of O, with BiCr at 1.53 Å, 2 O at 1.68 Å, half a plane of O at 1.96 Å and 2 O at 2.23 Å beneath it as cut"]}, "method": {"name": "r²SCAN on a slab", "program": "dft"}, "notes": ["The cut isn't flat, but goes round some atoms.", "The cut breaks 9.1 Ag–O (2.49 to 2.50 Å) and 9.1 Bi–O (2.45 to 2.46 Å) bonds per nm², for the two new faces together.", "The slab's two sides differ, so its energy and stress are their means, and any pair of numbers is in the order of the terminations.", "The slab is bare and stoichiometric. A learned potential (PET-OMat) chose its cut.", "The values leave out spin–orbit coupling.", "The remaining notes are on the crystal's structure and ground state.", "The gap in r²SCAN is typically 20 to 30% too narrow, by our tests.", "With spin–orbit coupling a gap in r²SCAN is usually too narrow, so it needn't be nearer the real one than the gap without."], "caution": "Some of these results are doubtful; see the notes after them.", "structure": {"cell": {"a": 5.069, "c": 11.626}, "sites": [["Ag", "2a", 0, 0, 0], ["Bi", "2c", 0, 0.5, 0.25], ["Cr", "2b", 0, 0, 0.5], ["Cr", "2d", 0, 0.5, 0.75], ["O", "8g", 0.1232, 0.2398, 0.4201], ["O", "8g", 0.1295, 0.7435, 0.8259]], "relaxed_in": "r²SCAN", "starting_structure": "a measured one from the Crystallography Open Database", "slab": {"atoms": 96, "thickness_A": 18.1, "surface_cell": {"a": 7.17, "b": 9.9, "gamma": 68.8}}}, "values": {"mean_surface_energy_J_per_m2": null, "ionisation_energy_eV": null, "electron_affinity_eV": null}, "ground_state": {"method": "r²SCAN", "program": "dft", "energy_above_hull_meV_per_atom": 0, "magnetic_order": "none"}, "notes_on_the_results": {"notes": ["As cut, the slab has an electric field inside, from a polar cut or from charge that passes between its sides, and it wasn't relaxed. Another termination of this face needn't have one. Such a field tilts a slab's levels, and makes its energy depend on its thickness. So its figures are unreliable, and none is given as a value."], "on_the_method": {"known_error": "None applies, since it gives no value."}}, "run_times": {"this_property": ["The learned potential PET-OMat, first guess at the structure, which DFT may not use (12 atoms): 11 s on 4 vCPUs (AMD EPYC).", "The learned potential PET-OMat, screening and relaxations of candidate slabs, 5 runs (at most 128 atoms): from 95 s (1 face) to 14 min (13 faces) on 16 vCPUs, summing to 25 min.", "r²SCAN single point, 16 runs: from 25 s (48 atoms, 9 k-points, cell with vacuum) to 6.3 min (96 atoms, 48 k-points, cell with vacuum) on 16 vCPUs (AMD EPYC), summing to 27 min.", "r²SCAN single point, 7 runs: from 11 s (12 atoms, 63 k-points) to 58 s (36 atoms, 16 k-points, cell with vacuum) on 4 vCPUs (AMD EPYC), summing to 2.9 min.", "r²SCAN relaxation in a fixed cell, 2 runs (9 k-points, cell with vacuum): 51 s (48 atoms, 6 steps) and 1.7 min (72 atoms, 8 steps) on 16 vCPUs (AMD EPYC).", "r²SCAN single point with band energies (72 atoms, 9 k-points, bands at 20 k-points, cell with vacuum): 77 s on 16 vCPUs (AMD EPYC).", "r²SCAN single point with band energies, 2 runs (12 atoms, bands at 1 k-point): 9 s (75 k-points) and 9 s (4×4×4 k-mesh) on 4 vCPUs (AMD EPYC).", "HSE06 single point with band energies (12 atoms, 75 k-points, bands at 5 k-points): 26 s on 16 vCPUs (AMD EPYC).", "HSE06 single point (48 atoms, 4 k-points, cell with vacuum): 13 min on 16 vCPUs (AMD EPYC).", "Together these used 19 vCPU-hours.", "These runs were for 6 cuts of its faces together."]}}